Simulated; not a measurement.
{"material": "amorphous Ca₀.₇Al₀.₃O₁.₁₅ on 4H-SiC", "family": "amorphous insulators on GaN and silicon carbide", "design": {"channel": "4H-SiC", "host": "Ca", "guest": "Al", "share": 0.3, "nitrogen": 0}, "what": "one periodic stack of amorphous Ca₀.₇Al₀.₃O₁.₁₅ and 4H-SiC(0001), with two interfaces", "formula": "Al16Ca37C120H24O73Si120", "method": "Quenched from the melt with the learned potential PET-MAD, and partly relaxed in r²SCAN with the channel's inner planes held. The barriers use this stack's line-up, HSE06 edges for the channel, and dielectric-dependent PBE0 edges for the vibrating glass. The channel is two mirrored halves, whose backs are capped with hydrogen and face each other across a gap.", "check_against_measurements": {"summary": "Barriers for holes were compared with 18 photoemission values from three groups, mostly of simple oxides on GaN. A change of insulator within one group's values was 0.63 eV off, against 1.03 eV for predicting no change, but among the metal oxides alone it was hardly better than predicting no change. Barriers for electrons failed the same check (1.6 eV off, no better than no change), and oxynitrides, the interface's own dipole and the other properties are unchecked.", "properties": {"barrier for holes": {"bar": "missed, with an error in a change of 0.63 eV, where 0.5 was allowed and predicting no change gives 1.03", "least_change_taken_as_resolved": "0.65 eV"}}, "failed": {"barrier for electrons": "an error in a change of 1.63 eV, against a bar of 0.50 and 1.60 for predicting no change"}}, "known_limit": "Against 12 measured cases on GaN and SiC, ten of this method's conduction edges were within about 0.8 eV, as often high as low. MgO's was about 3 eV too low, and that of an oxide of Al and Ti 1.5 eV too high. So a change in the barrier for electrons between insulators was no better than predicting none.", "caveats": ["By our own rule, a cell is partly crystallised if its cations' strongest Bragg peak is over half a perfect crystal's. Glassy ones have 0.15 to 0.4 of it, and some lie between.", "The hybrid's gaps of these glasses can miss those of real films by about 2 eV either way. Silica's is 9.9 eV against a measured 8.9 (Afanas'ev and Stesmans, 2000), and MgO's barriers on GaN are 2.3 eV for holes and 0.1 for electrons, against a measured 1.2 and 2.8 (Supardan and colleagues, 2019)."], "quench_ps": 13.8, "partly_crystallised": false, "strongest_bragg_peak_of_the_cations": 0.155, "barriers_ev": {"electrons": 0.288, "holes": 2.268}, "r2scan_gap_at_one_k_point_ev": 1.528, "largest_force_left_ev_angstrom": 0.089, "structure_from_learned_potential": {"lattice_angstrom": [[9.228, 5.328, 0.0], [-9.228, 5.328, 0.0], [0.0, 0.0, 51.902]], "sites_fractional": [["Si", 0.9999, 0.5014, 0.528], ["Si", 0.1714, 0.8405, 0.529], ["Si", 0.9996, 0.002, 0.5287], ["Si", 0.1705, 0.3338, 0.5298], ["Si", 0.3318, 0.6661, 0.5298], ["Si", 0.3351, 0.1717, 0.5257], ["Si", 0.502, 0.5022, 0.5291], ["Si", 0.6665, 0.8332, 0.5299], ["Si", 0.502, 0.0008, 0.5277], ["Si", 0.6653, 0.3332, 0.5273], ["Si", 0.8358, 0.6695, 0.5263], ["Si", 0.8319, 0.1657, 0.5298], ["C", 0.1664, 0.6696, 0.5171], ["C", 0.3359, 0.0024, 0.5154], ["C", 0.1661, 0.1678, 0.5156], ["C", 0.3346, 0.5015, 0.5167], ["C", 0.4997, 0.8327, 0.5169], ["C", 0.5024, 0.3373, 0.5153], ["C", 0.6678, 0.6689, 0.5162], ["C", 0.8319, 0.0003, 0.5167], ["C", 0.6674, 0.1674, 0.5162], ["C", 0.8337, 0.4997, 0.5154], ["C", 0.0039, 0.8368, 0.5161], ["C", 0.0011, 0.3342, 0.5174], ["Si", 0.1666, 0.6672, 0.48], ["Si", 0.3335, 0.9998, 0.4793], ["Si", 0.166, 0.167, 0.4795], ["Si", 0.3334, 0.5002, 0.4802], ["Si", 0.5001, 0.8329, 0.4801], ["Si", 0.5005, 0.3345, 0.4792], ["Si", 0.6663, 0.6673, 0.4797], ["Si", 0.8327, 0.9999, 0.4801], ["Si", 0.6669, 0.1666, 0.4796], ["Si", 0.8334, 0.4996, 0.4792], ["Si", 0.0011, 0.8343, 0.4796], ["Si", 0.0003, 0.3333, 0.4802], ["C", 0.1667, 0.5, 0.4675], ["C", 0.3333, 0.8333, 0.4675], ["C", 0.1667, 1.0, 0.4675], ["C", 0.3333, 0.3333, 0.4675], ["C", 0.5, 0.6667, 0.4675], ["C", 0.5, 0.1667, 0.4675], ["C", 0.6667, 0.5, 0.4675], ["C", 0.8333, 0.8333, 0.4675], ["C", 0.6667, 1.0, 0.4675], ["C", 0.8333, 0.3333, 0.4675], ["C", 0.0, 0.6667, 0.4675], ["C", 0.0, 0.1667, 0.4675], ["Si", 0.1667, 0.5, 0.431], ["Si", 0.3333, 0.8333, 0.431], ["Si", 0.1667, 1.0, 0.431], ["Si", 0.3333, 0.3333, 0.431], ["Si", 0.5, 0.6667, 0.431], ["Si", 0.5, 0.1667, 0.431], ["Si", 0.6667, 0.5, 0.431], ["Si", 0.8333, 0.8333, 0.431], ["Si", 0.6667, 1.0, 0.431], ["Si", 0.8333, 0.3333, 0.431], ["Si", 0.0, 0.6667, 0.431], ["Si", 0.0, 0.1667, 0.431], ["C", 0.1667, 0.6667, 0.4188], ["C", 0.3333, 0.0, 0.4188], ["C", 0.1667, 0.1667, 0.4188], ["C", 0.3333, 0.5, 0.4188], ["C", 0.5, 0.8333, 0.4188], ["C", 0.5, 0.3333, 0.4188], ["C", 0.6667, 0.6667, 0.4188], ["C", 0.8333, 0.0, 0.4188], ["C", 0.6667, 0.1667, 0.4188], ["C", 0.8333, 0.5, 0.4188], ["C", 0.0, 0.8333, 0.4188], ["C", 0.0, 0.3333, 0.4188], ["Si", 0.1667, 0.6667, 0.3825], ["Si", 0.3333, 0.0, 0.3825], ["Si", 0.1667, 0.1667, 0.3825], ["Si", 0.3333, 0.5, 0.3825], ["Si", 0.5, 0.8333, 0.3825], ["Si", 0.5, 0.3333, 0.3825], ["Si", 0.6667, 0.6667, 0.3825], ["Si", 0.8333, 0.0, 0.3825], ["Si", 0.6667, 0.1667, 0.3825], ["Si", 0.8333, 0.5, 0.3825], ["Si", 0.0, 0.8333, 0.3825], ["Si", 0.0, 0.3333, 0.3825], ["C", 1.0, 0.5, 0.3704], ["C", 0.1667, 0.8333, 0.3704], ["C", 0.0, 0.0, 0.3704], ["C", 0.1667, 0.3333, 0.3704], ["C", 0.3333, 0.6667, 0.3704], ["C", 0.3333, 0.1667, 0.3704], ["C", 0.5, 0.5, 0.3704], ["C", 0.6667, 0.8333, 0.3704], ["C", 0.5, 1.0, 0.3704], ["C", 0.6667, 0.3333, 0.3704], ["C", 0.8333, 0.6667, 0.3704], ["C", 0.8333, 0.1667, 0.3704], ["Si", 1.0, 0.5, 0.334], ["Si", 0.1667, 0.8333, 0.334], ["Si", 0.0, 0.0, 0.334], ["Si", 0.1667, 0.3333, 0.334], ["Si", 0.3333, 0.6667, 0.334], ["Si", 0.3333, 0.1667, 0.334], ["Si", 0.5, 0.5, 0.334], ["Si", 0.6667, 0.8333, 0.334], ["Si", 0.5, 1.0, 0.334], ["Si", 0.6667, 0.3333, 0.334], ["Si", 0.8333, 0.6667, 0.334], ["Si", 0.8333, 0.1667, 0.334], ["C", 0.1667, 0.6667, 0.3218], ["C", 0.3333, 0.0, 0.3218], ["C", 0.1667, 0.1667, 0.3218], ["C", 0.3333, 0.5, 0.3218], ["C", 0.5, 0.8333, 0.3218], ["C", 0.5, 0.3333, 0.3218], ["C", 0.6667, 0.6667, 0.3218], ["C", 0.8333, 0.0, 0.3218], ["C", 0.6667, 0.1667, 0.3218], ["C", 0.8333, 0.5, 0.3218], ["C", 0.0, 0.8333, 0.3218], ["C", 0.0, 0.3333, 0.3218], ["H", 0.1667, 0.6667, 0.3012], ["H", 0.3333, 0.0, 0.3012], ["H", 0.1667, 0.1667, 0.3012], ["H", 0.3333, 0.5, 0.3012], ["H", 0.5, 0.8333, 0.3012], ["H", 0.5, 0.3333, 0.3012], ["H", 0.6667, 0.6667, 0.3012], ["H", 0.8333, 0.0, 0.3012], ["H", 0.6667, 0.1667, 0.3012], ["H", 0.8333, 0.5, 0.3012], ["H", 0.0, 0.8333, 0.3012], ["H", 0.0, 0.3333, 0.3012], ["Si", 0.9997, 0.5031, 0.0009], ["Si", 0.1701, 0.8367, 0.9983], ["Si", 0.0005, 0.0048, 0.001], ["Si", 0.1645, 0.3341, 0.0001], ["Si", 0.3327, 0.6652, 0.0008], ["Si", 0.3397, 0.1748, 0.9986], ["Si", 0.5064, 0.5036, 0.9987], ["Si", 0.6665, 0.8339, 0.9997], ["Si", 0.5019, 0.0028, 0.9996], ["Si", 0.6687, 0.3359, 0.9999], ["Si", 0.8353, 0.6712, 0.0009], ["Si", 0.8312, 0.1684, 0.0013], ["C", 0.1676, 0.6695, 0.0123], ["C", 0.3356, 0.0041, 0.011], ["C", 0.1698, 0.1709, 0.0119], ["C", 0.3349, 0.4982, 0.0113], ["C", 0.4996, 0.8345, 0.0115], ["C", 0.5042, 0.3381, 0.0118], ["C", 0.6674, 0.6692, 0.0127], ["C", 0.8318, 0.0019, 0.0124], ["C", 0.6667, 0.1687, 0.0125], ["C", 0.8338, 0.5026, 0.0122], ["C", 0.0036, 0.8378, 0.0117], ["C", 0.9992, 0.3344, 0.0125], ["Si", 0.1669, 0.6677, 0.0485], ["Si", 0.3336, 0.0006, 0.0479], ["Si", 0.1678, 0.1678, 0.0484], ["Si", 0.3338, 0.4991, 0.0483], ["Si", 0.4998, 0.8336, 0.0483], ["Si", 0.5007, 0.3343, 0.0482], ["Si", 0.6664, 0.6668, 0.0486], ["Si", 0.8327, 1.0, 0.0487], ["Si", 0.6664, 0.1669, 0.0488], ["Si", 0.8331, 0.5003, 0.0486], ["Si", 0.0011, 0.8342, 0.0483], ["Si", 1.0, 0.3334, 0.0489], ["C", 0.1667, 0.5, 0.0605], ["C", 0.3333, 0.8333, 0.0605], ["C", 0.1667, 1.0, 0.0605], ["C", 0.3333, 0.3333, 0.0605], ["C", 0.5, 0.6667, 0.0605], ["C", 0.5, 0.1667, 0.0605], ["C", 0.6667, 0.5, 0.0605], ["C", 0.8333, 0.8333, 0.0605], ["C", 0.6667, 1.0, 0.0605], ["C", 0.8333, 0.3333, 0.0605], ["C", 0.0, 0.6667, 0.0605], ["C", 0.0, 0.1667, 0.0605], ["Si", 0.1667, 0.5, 0.097], ["Si", 0.3333, 0.8333, 0.097], ["Si", 0.1667, 1.0, 0.097], ["Si", 0.3333, 0.3333, 0.097], ["Si", 0.5, 0.6667, 0.097], ["Si", 0.5, 0.1667, 0.097], ["Si", 0.6667, 0.5, 0.097], ["Si", 0.8333, 0.8333, 0.097], ["Si", 0.6667, 1.0, 0.097], ["Si", 0.8333, 0.3333, 0.097], ["Si", 0.0, 0.6667, 0.097], ["Si", 0.0, 0.1667, 0.097], ["C", 0.1667, 0.6667, 0.1092], ["C", 0.3333, 0.0, 0.1092], ["C", 0.1667, 0.1667, 0.1092], ["C", 0.3333, 0.5, 0.1092], ["C", 0.5, 0.8333, 0.1092], ["C", 0.5, 0.3333, 0.1092], ["C", 0.6667, 0.6667, 0.1092], ["C", 0.8333, 0.0, 0.1092], ["C", 0.6667, 0.1667, 0.1092], ["C", 0.8333, 0.5, 0.1092], ["C", 0.0, 0.8333, 0.1092], ["C", 0.0, 0.3333, 0.1092], ["Si", 0.1667, 0.6667, 0.1455], ["Si", 0.3333, 0.0, 0.1455], ["Si", 0.1667, 0.1667, 0.1455], ["Si", 0.3333, 0.5, 0.1455], ["Si", 0.5, 0.8333, 0.1455], ["Si", 0.5, 0.3333, 0.1455], ["Si", 0.6667, 0.6667, 0.1455], ["Si", 0.8333, 0.0, 0.1455], ["Si", 0.6667, 0.1667, 0.1455], ["Si", 0.8333, 0.5, 0.1455], ["Si", 0.0, 0.8333, 0.1455], ["Si", 0.0, 0.3333, 0.1455], ["C", 1.0, 0.5, 0.1576], ["C", 0.1667, 0.8333, 0.1576], ["C", 0.0, 0.0, 0.1576], ["C", 0.1667, 0.3333, 0.1576], ["C", 0.3333, 0.6667, 0.1576], ["C", 0.3333, 0.1667, 0.1576], ["C", 0.5, 0.5, 0.1576], ["C", 0.6667, 0.8333, 0.1576], ["C", 0.5, 1.0, 0.1576], ["C", 0.6667, 0.3333, 0.1576], ["C", 0.8333, 0.6667, 0.1576], ["C", 0.8333, 0.1667, 0.1576], ["Si", 1.0, 0.5, 0.194], ["Si", 0.1667, 0.8333, 0.194], ["Si", 0.0, 0.0, 0.194], ["Si", 0.1667, 0.3333, 0.194], ["Si", 0.3333, 0.6667, 0.194], ["Si", 0.3333, 0.1667, 0.194], ["Si", 0.5, 0.5, 0.194], ["Si", 0.6667, 0.8333, 0.194], ["Si", 0.5, 1.0, 0.194], ["Si", 0.6667, 0.3333, 0.194], ["Si", 0.8333, 0.6667, 0.194], ["Si", 0.8333, 0.1667, 0.194], ["C", 0.1667, 0.6667, 0.2062], ["C", 0.3333, 0.0, 0.2062], ["C", 0.1667, 0.1667, 0.2062], ["C", 0.3333, 0.5, 0.2062], ["C", 0.5, 0.8333, 0.2062], ["C", 0.5, 0.3333, 0.2062], ["C", 0.6667, 0.6667, 0.2062], ["C", 0.8333, 0.0, 0.2062], ["C", 0.6667, 0.1667, 0.2062], ["C", 0.8333, 0.5, 0.2062], ["C", 0.0, 0.8333, 0.2062], ["C", 0.0, 0.3333, 0.2062], ["H", 0.1667, 0.6667, 0.2268], ["H", 0.3333, 0.0, 0.2268], ["H", 0.1667, 0.1667, 0.2268], ["H", 0.3333, 0.5, 0.2268], ["H", 0.5, 0.8333, 0.2268], ["H", 0.5, 0.3333, 0.2268], ["H", 0.6667, 0.6667, 0.2268], ["H", 0.8333, 0.0, 0.2268], ["H", 0.6667, 0.1667, 0.2268], ["H", 0.8333, 0.5, 0.2268], ["H", 0.0, 0.8333, 0.2268], ["H", 0.0, 0.3333, 0.2268], ["Ca", 0.1679, 0.6788, 0.589], ["O", 0.5242, 0.1513, 0.8671], ["Ca", 0.9942, 0.7267, 0.8446], ["O", 0.8761, 0.5444, 0.9001], ["Al", 0.3578, 0.0307, 0.572], ["O", 0.2711, 0.3224, 0.8295], ["O", 0.3359, 0.6857, 0.6159], ["Al", 0.293, 0.901, 0.729], ["O", 0.3506, 0.1943, 0.9677], ["O", 0.4743, 0.4907, 0.6239], ["O", 0.7353, 0.0506, 0.7486], ["O", 0.4367, 0.7869, 0.6685], ["Ca", 0.9758, 0.66, 0.727], ["Ca", 0.3668, 0.8194, 0.939], ["Ca", 0.3639, 0.9427, 0.8404], ["Ca", 0.11, 0.605, 0.8855], ["Ca", 0.8967, 0.9297, 0.8976], ["O", 0.1345, 0.0699, 0.8723], ["Al", 0.745, 0.6022, 0.8938], ["O", 0.7275, 0.6867, 0.9223], ["O", 0.0569, 0.9443, 0.6674], ["O", 0.8199, 0.7335, 0.8694], ["Ca", 0.6828, 0.5868, 0.6474], ["O", 0.8429, 0.6611, 0.5578], ["O", 0.6669, 0.8231, 0.9684], ["Ca", 0.1654, 0.1322, 0.5873], ["O", 0.198, 0.8666, 0.5613], ["Ca", 0.5547, 0.1126, 0.76], ["O", 0.1734, 0.8381, 0.9669], ["O", 0.0148, 0.4728, 0.6179], ["O", 0.8297, 0.6745, 0.9696], ["Ca", 0.1417, 0.6425, 0.675], ["Al", 0.8239, 0.5032, 0.5712], ["Ca", 0.4798, 0.6473, 0.5879], ["Ca", 0.6169, 0.9512, 0.7083], ["O", 0.5073, 0.5017, 0.5604], ["O", 0.3145, 0.8416, 0.7612], ["O", 0.827, 0.1697, 0.968], ["Ca", 0.0008, 0.3179, 0.5852], ["O", 0.9823, 0.1293, 0.9219], ["Al", 0.4953, 0.0749, 0.8985], ["O", 0.0002, 0.029, 0.97], ["O", 0.821, 0.7519, 0.7283], ["Al", 0.4017, 0.825, 0.7911], ["O", 0.7539, 0.8962, 0.6167], ["O", 0.1936, 0.4626, 0.6739], ["O", 0.1641, 0.434, 0.7754], ["O", 0.6043, 0.4946, 0.6944], ["O", 0.145, 0.9276, 0.8223], ["O", 0.1722, 0.324, 0.5609], ["Ca", 0.3832, 0.2745, 0.8675], ["Ca", 0.9581, 0.9635, 0.7017], ["O", 0.5315, 0.5181, 0.9669], ["Ca", 0.0925, 0.0934, 0.8308], ["O", 0.0052, 0.5023, 0.9695], ["O", 0.0429, 0.9077, 0.6143], ["O", 0.497, 0.0067, 0.5599], ["Al", 0.6732, 0.6688, 0.7073], ["Al", 0.1822, 0.9591, 0.8899], ["O", 0.1911, 0.8277, 0.8714], ["O", 0.4671, 0.9047, 0.9031], ["O", 0.8208, 0.1618, 0.5611], ["O", 0.468, 0.033, 0.7194], ["Al", 0.8682, 0.4837, 0.63], ["Al", 0.6838, 0.6828, 0.9541], ["Ca", 0.981, 0.215, 0.7596], ["O", 0.3408, 0.0927, 0.9087], ["Ca", 0.2318, 0.9763, 0.7844], ["Al", 0.1918, 0.1252, 0.7456], ["O", 0.5225, 0.0145, 0.9679], ["Ca", 0.8545, 0.8216, 0.5867], ["O", 0.099, 0.1866, 0.7253], ["Al", 0.3858, 0.8234, 0.6382], ["Al", 0.9782, 0.1616, 0.953], ["O", 0.1566, 0.9497, 0.735], ["Ca", 0.3115, 0.3452, 0.7875], ["Ca", 0.6996, 0.3549, 0.6907], ["O", 0.4716, 0.0103, 0.799], ["O", 0.8332, 0.0789, 0.6829], ["Ca", 0.6597, 0.998, 0.5888], ["O", 0.38, 0.116, 0.6018], ["O", 0.5386, 0.9878, 0.6286], ["O", 0.3217, 0.6634, 0.561], ["O", 0.1355, 0.3345, 0.9671], ["O", 0.6735, 0.3463, 0.5593], ["O", 0.9962, 0.9962, 0.5597], ["O", 0.2895, 0.7327, 0.8172], ["Ca", 0.1733, 0.0294, 0.9435], ["O", 0.9848, 0.504, 0.5609], ["O", 0.9185, 0.454, 0.7064], ["Ca", 0.6706, 0.9184, 0.6535], ["O", 0.0553, 0.8668, 0.9144], ["Ca", 0.9694, 0.0412, 0.6387], ["O", 0.2413, 0.8513, 0.6451], ["O", 0.9851, 0.491, 0.8493], ["O", 0.5343, 0.6975, 0.7224], ["O", 0.6353, 0.1978, 0.9211], ["Ca", 0.5187, 0.3639, 0.5906], ["Ca", 0.426, 0.5853, 0.6818], ["O", 0.7002, 0.7606, 0.6778], ["O", 0.7827, 0.5178, 0.6032], ["Ca", 0.4642, 0.1333, 0.6396], ["Ca", 0.0066, 0.2986, 0.696], ["O", 0.486, 0.7337, 0.7786], ["O", 0.3671, 0.2011, 0.7603], ["O", 0.5822, 0.431, 0.8911], ["O", 0.7055, 0.3597, 0.6478], ["O", 0.3187, 0.6436, 0.9696], ["Ca", 0.1559, 0.4993, 0.8194], ["Al", 0.0704, 0.8385, 0.6429], ["Ca", 0.3139, 0.6284, 0.7472], ["Ca", 0.5202, 0.3357, 0.9344], ["Ca", 0.757, 0.3472, 0.8755], ["Ca", 0.2293, 0.4479, 0.6313], ["O", 0.9427, 0.6474, 0.6493], ["O", 0.345, 0.173, 0.5573], ["Ca", 0.6894, 0.8258, 0.758], ["Ca", 0.9747, 0.6593, 0.9379], ["Al", 0.6686, 0.1705, 0.9529], ["O", 0.6612, 0.8271, 0.5616], ["Al", 0.1576, 0.5085, 0.9545], ["O", 0.6712, 0.3216, 0.9684], ["O", 0.0889, 0.2319, 0.6157], ["O", 0.2032, 0.7282, 0.7152], ["O", 0.1665, 0.5896, 0.9259], ["O", 0.1014, 0.1112, 0.777]]}, "structure_after_r2scan": {"lattice_angstrom": [[9.228, 5.328, 0.0], [-9.228, 5.328, 0.0], [0.0, 0.0, 51.902]], "sites_fractional": [["Si", 0.9975, 0.4989, 0.5277], ["Si", 0.169, 0.8376, 0.5284], ["Si", 0.9972, 0.999, 0.5285], ["Si", 0.1694, 0.3317, 0.5296], ["Si", 0.3303, 0.6641, 0.5294], ["Si", 0.3335, 0.1695, 0.5256], ["Si", 0.5005, 0.5002, 0.5289], ["Si", 0.6645, 0.8308, 0.5296], ["Si", 0.5007, 0.9988, 0.5274], ["Si", 0.6633, 0.3309, 0.527], ["Si", 0.8341, 0.6669, 0.5263], ["Si", 0.8289, 0.1624, 0.5293], ["C", 0.1647, 0.6672, 0.5169], ["C", 0.3345, 0.0007, 0.5153], ["C", 0.1646, 0.1654, 0.5157], ["C", 0.3333, 0.4998, 0.5167], ["C", 0.4983, 0.8311, 0.5167], ["C", 0.5003, 0.3351, 0.5153], ["C", 0.6667, 0.6669, 0.5162], ["C", 0.8303, 0.998, 0.5165], ["C", 0.6656, 0.1656, 0.5159], ["C", 0.8319, 0.4979, 0.5152], ["C", 0.0016, 0.8342, 0.516], ["C", 0.9994, 0.3319, 0.5175], ["Si", 0.1663, 0.6667, 0.4799], ["Si", 0.3334, 0.9996, 0.4792], ["Si", 0.1658, 0.1666, 0.4796], ["Si", 0.3333, 0.4999, 0.4802], ["Si", 0.4999, 0.8326, 0.48], ["Si", 0.5002, 0.3342, 0.4792], ["Si", 0.6662, 0.667, 0.4798], ["Si", 0.8324, 0.9994, 0.48], ["Si", 0.6666, 0.1662, 0.4795], ["Si", 0.833, 0.4993, 0.4791], ["Si", 0.0007, 0.8338, 0.4796], ["Si", 1.0, 0.3328, 0.4802], ["C", 0.1667, 0.5, 0.4675], ["C", 0.3333, 0.8333, 0.4675], ["C", 0.1667, 1.0, 0.4675], ["C", 0.3333, 0.3333, 0.4675], ["C", 0.5, 0.6667, 0.4675], ["C", 0.5, 0.1667, 0.4675], ["C", 0.6667, 0.5, 0.4675], ["C", 0.8333, 0.8333, 0.4675], ["C", 0.6667, 1.0, 0.4675], ["C", 0.8333, 0.3333, 0.4675], ["C", 0.0, 0.6667, 0.4675], ["C", 0.0, 0.1667, 0.4675], ["Si", 0.1667, 0.5, 0.431], ["Si", 0.3333, 0.8333, 0.431], ["Si", 0.1667, 1.0, 0.431], ["Si", 0.3333, 0.3333, 0.431], ["Si", 0.5, 0.6667, 0.431], ["Si", 0.5, 0.1667, 0.431], ["Si", 0.6667, 0.5, 0.431], ["Si", 0.8333, 0.8333, 0.431], ["Si", 0.6667, 1.0, 0.431], ["Si", 0.8333, 0.3333, 0.431], ["Si", 0.0, 0.6667, 0.431], ["Si", 0.0, 0.1667, 0.431], ["C", 0.1667, 0.6667, 0.4188], ["C", 0.3333, 0.0, 0.4188], ["C", 0.1667, 0.1667, 0.4188], ["C", 0.3333, 0.5, 0.4188], ["C", 0.5, 0.8333, 0.4188], ["C", 0.5, 0.3333, 0.4188], ["C", 0.6667, 0.6667, 0.4188], ["C", 0.8333, 0.0, 0.4188], ["C", 0.6667, 0.1667, 0.4188], ["C", 0.8333, 0.5, 0.4188], ["C", 0.0, 0.8333, 0.4188], ["C", 0.0, 0.3333, 0.4188], ["Si", 0.1667, 0.6667, 0.3825], ["Si", 0.3333, 0.0, 0.3825], ["Si", 0.1667, 0.1667, 0.3825], ["Si", 0.3333, 0.5, 0.3825], ["Si", 0.5, 0.8333, 0.3825], ["Si", 0.5, 0.3333, 0.3825], ["Si", 0.6667, 0.6667, 0.3825], ["Si", 0.8333, 0.0, 0.3825], ["Si", 0.6667, 0.1667, 0.3825], ["Si", 0.8333, 0.5, 0.3825], ["Si", 0.0, 0.8333, 0.3825], ["Si", 0.0, 0.3333, 0.3825], ["C", 1.0, 0.5, 0.3704], ["C", 0.1667, 0.8333, 0.3704], ["C", 0.0, 0.0, 0.3704], ["C", 0.1667, 0.3333, 0.3704], ["C", 0.3333, 0.6667, 0.3704], ["C", 0.3333, 0.1667, 0.3704], ["C", 0.5, 0.5, 0.3704], ["C", 0.6667, 0.8333, 0.3704], ["C", 0.5, 1.0, 0.3704], ["C", 0.6667, 0.3333, 0.3704], ["C", 0.8333, 0.6667, 0.3704], ["C", 0.8333, 0.1667, 0.3704], ["Si", 1.0, 0.5, 0.334], ["Si", 0.1667, 0.8333, 0.334], ["Si", 0.0, 0.0, 0.334], ["Si", 0.1667, 0.3333, 0.334], ["Si", 0.3333, 0.6667, 0.334], ["Si", 0.3333, 0.1667, 0.334], ["Si", 0.5, 0.5, 0.334], ["Si", 0.6667, 0.8333, 0.334], ["Si", 0.5, 1.0, 0.334], ["Si", 0.6667, 0.3333, 0.334], ["Si", 0.8333, 0.6667, 0.334], ["Si", 0.8333, 0.1667, 0.334], ["C", 0.1667, 0.6667, 0.3218], ["C", 0.3333, 0.0, 0.3218], ["C", 0.1667, 0.1667, 0.3218], ["C", 0.3333, 0.5, 0.3218], ["C", 0.5, 0.8333, 0.3218], ["C", 0.5, 0.3333, 0.3218], ["C", 0.6667, 0.6667, 0.3218], ["C", 0.8333, 0.0, 0.3218], ["C", 0.6667, 0.1667, 0.3218], ["C", 0.8333, 0.5, 0.3218], ["C", 0.0, 0.8333, 0.3218], ["C", 0.0, 0.3333, 0.3218], ["H", 0.1667, 0.6667, 0.3012], ["H", 0.3333, 0.0, 0.3012], ["H", 0.1667, 0.1667, 0.3012], ["H", 0.3333, 0.5, 0.3012], ["H", 0.5, 0.8333, 0.3012], ["H", 0.5, 0.3333, 0.3012], ["H", 0.6667, 0.6667, 0.3012], ["H", 0.8333, 0.0, 0.3012], ["H", 0.6667, 0.1667, 0.3012], ["H", 0.8333, 0.5, 0.3012], ["H", 0.0, 0.8333, 0.3012], ["H", 0.0, 0.3333, 0.3012], ["Si", 0.9992, 0.5005, 0.0009], ["Si", 0.168, 0.8317, 0.9986], ["Si", 0.9995, 0.0025, 0.0004], ["Si", 0.1633, 0.3313, 0.0], ["Si", 0.3322, 0.6635, 0.0007], ["Si", 0.3386, 0.1723, 0.9983], ["Si", 0.5033, 0.4998, 0.9995], ["Si", 0.666, 0.8318, 0.9995], ["Si", 0.5005, 0.9999, 0.9994], ["Si", 0.668, 0.333, 0.9999], ["Si", 0.8342, 0.668, 0.0007], ["Si", 0.8306, 0.1661, 0.0011], ["C", 0.1669, 0.6665, 0.0125], ["C", 0.3342, 0.0014, 0.0108], ["C", 0.1687, 0.1683, 0.0115], ["C", 0.3332, 0.4963, 0.0114], ["C", 0.4994, 0.8325, 0.0114], ["C", 0.503, 0.3349, 0.0118], ["C", 0.6667, 0.667, 0.0125], ["C", 0.8314, 0.9998, 0.012], ["C", 0.666, 0.1662, 0.0124], ["C", 0.8332, 0.5003, 0.012], ["C", 0.0019, 0.8355, 0.0114], ["C", 0.9984, 0.3321, 0.0124], ["Si", 0.1667, 0.6671, 0.0486], ["Si", 0.3333, 0.0002, 0.0478], ["Si", 0.1675, 0.1673, 0.0482], ["Si", 0.3332, 0.4986, 0.0483], ["Si", 0.4997, 0.8332, 0.0482], ["Si", 0.5005, 0.3336, 0.0483], ["Si", 0.6664, 0.6665, 0.0486], ["Si", 0.8326, 0.9996, 0.0485], ["Si", 0.6663, 0.1664, 0.0487], ["Si", 0.833, 0.4999, 0.0485], ["Si", 0.0007, 0.8339, 0.0482], ["Si", 0.9997, 0.3329, 0.0488], ["C", 0.1667, 0.5, 0.0605], ["C", 0.3333, 0.8333, 0.0605], ["C", 0.1667, 1.0, 0.0605], ["C", 0.3333, 0.3333, 0.0605], ["C", 0.5, 0.6667, 0.0605], ["C", 0.5, 0.1667, 0.0605], ["C", 0.6667, 0.5, 0.0605], ["C", 0.8333, 0.8333, 0.0605], ["C", 0.6667, 1.0, 0.0605], ["C", 0.8333, 0.3333, 0.0605], ["C", 0.0, 0.6667, 0.0605], ["C", 0.0, 0.1667, 0.0605], ["Si", 0.1667, 0.5, 0.097], ["Si", 0.3333, 0.8333, 0.097], ["Si", 0.1667, 1.0, 0.097], ["Si", 0.3333, 0.3333, 0.097], ["Si", 0.5, 0.6667, 0.097], ["Si", 0.5, 0.1667, 0.097], ["Si", 0.6667, 0.5, 0.097], ["Si", 0.8333, 0.8333, 0.097], ["Si", 0.6667, 1.0, 0.097], ["Si", 0.8333, 0.3333, 0.097], ["Si", 0.0, 0.6667, 0.097], ["Si", 0.0, 0.1667, 0.097], ["C", 0.1667, 0.6667, 0.1092], ["C", 0.3333, 0.0, 0.1092], ["C", 0.1667, 0.1667, 0.1092], ["C", 0.3333, 0.5, 0.1092], ["C", 0.5, 0.8333, 0.1092], ["C", 0.5, 0.3333, 0.1092], ["C", 0.6667, 0.6667, 0.1092], ["C", 0.8333, 0.0, 0.1092], ["C", 0.6667, 0.1667, 0.1092], ["C", 0.8333, 0.5, 0.1092], ["C", 0.0, 0.8333, 0.1092], ["C", 0.0, 0.3333, 0.1092], ["Si", 0.1667, 0.6667, 0.1455], ["Si", 0.3333, 0.0, 0.1455], ["Si", 0.1667, 0.1667, 0.1455], ["Si", 0.3333, 0.5, 0.1455], ["Si", 0.5, 0.8333, 0.1455], ["Si", 0.5, 0.3333, 0.1455], ["Si", 0.6667, 0.6667, 0.1455], ["Si", 0.8333, 0.0, 0.1455], ["Si", 0.6667, 0.1667, 0.1455], ["Si", 0.8333, 0.5, 0.1455], ["Si", 0.0, 0.8333, 0.1455], ["Si", 0.0, 0.3333, 0.1455], ["C", 1.0, 0.5, 0.1576], ["C", 0.1667, 0.8333, 0.1576], ["C", 0.0, 0.0, 0.1576], ["C", 0.1667, 0.3333, 0.1576], ["C", 0.3333, 0.6667, 0.1576], ["C", 0.3333, 0.1667, 0.1576], ["C", 0.5, 0.5, 0.1576], ["C", 0.6667, 0.8333, 0.1576], ["C", 0.5, 1.0, 0.1576], ["C", 0.6667, 0.3333, 0.1576], ["C", 0.8333, 0.6667, 0.1576], ["C", 0.8333, 0.1667, 0.1576], ["Si", 1.0, 0.5, 0.194], ["Si", 0.1667, 0.8333, 0.194], ["Si", 0.0, 0.0, 0.194], ["Si", 0.1667, 0.3333, 0.194], ["Si", 0.3333, 0.6667, 0.194], ["Si", 0.3333, 0.1667, 0.194], ["Si", 0.5, 0.5, 0.194], ["Si", 0.6667, 0.8333, 0.194], ["Si", 0.5, 1.0, 0.194], ["Si", 0.6667, 0.3333, 0.194], ["Si", 0.8333, 0.6667, 0.194], ["Si", 0.8333, 0.1667, 0.194], ["C", 0.1667, 0.6667, 0.2062], ["C", 0.3333, 0.0, 0.2062], ["C", 0.1667, 0.1667, 0.2062], ["C", 0.3333, 0.5, 0.2062], ["C", 0.5, 0.8333, 0.2062], ["C", 0.5, 0.3333, 0.2062], ["C", 0.6667, 0.6667, 0.2062], ["C", 0.8333, 0.0, 0.2062], ["C", 0.6667, 0.1667, 0.2062], ["C", 0.8333, 0.5, 0.2062], ["C", 0.0, 0.8333, 0.2062], ["C", 0.0, 0.3333, 0.2062], ["H", 0.1667, 0.6667, 0.2268], ["H", 0.3333, 0.0, 0.2268], ["H", 0.1667, 0.1667, 0.2268], ["H", 0.3333, 0.5, 0.2268], ["H", 0.5, 0.8333, 0.2268], ["H", 0.5, 0.3333, 0.2268], ["H", 0.6667, 0.6667, 0.2268], ["H", 0.8333, 0.0, 0.2268], ["H", 0.6667, 0.1667, 0.2268], ["H", 0.8333, 0.5, 0.2268], ["H", 0.0, 0.8333, 0.2268], ["H", 0.0, 0.3333, 0.2268], ["Ca", 0.161, 0.6724, 0.5877], ["O", 0.504, 0.114, 0.8694], ["Ca", 0.9656, 0.6783, 0.8493], ["O", 0.8663, 0.5309, 0.8999], ["Al", 0.3534, 0.0239, 0.5713], ["O", 0.2233, 0.2692, 0.8305], ["O", 0.3199, 0.6704, 0.6155], ["Al", 0.2355, 0.8275, 0.7327], ["O", 0.3493, 0.1911, 0.9672], ["O", 0.4583, 0.4729, 0.6243], ["O", 0.6883, 0.9825, 0.7501], ["O", 0.4068, 0.7457, 0.6683], ["Ca", 0.9312, 0.593, 0.7322], ["Ca", 0.3732, 0.8144, 0.9377], ["Ca", 0.3232, 0.895, 0.842], ["Ca", 0.0844, 0.5475, 0.8865], ["Ca", 0.8456, 0.8974, 0.9054], ["O", 0.1789, 0.0566, 0.8751], ["Al", 0.7327, 0.5851, 0.8941], ["O", 0.6987, 0.6547, 0.9231], ["O", 0.0307, 0.9233, 0.6672], ["O", 0.8091, 0.7277, 0.8716], ["Ca", 0.6618, 0.5544, 0.6486], ["O", 0.8407, 0.6563, 0.5578], ["O", 0.6673, 0.8191, 0.968], ["Ca", 0.16, 0.1241, 0.5869], ["O", 0.1937, 0.8618, 0.5607], ["Ca", 0.5126, 0.0569, 0.7615], ["O", 0.1674, 0.8251, 0.9673], ["O", 0.004, 0.4601, 0.6165], ["O", 0.8257, 0.6672, 0.9692], ["Ca", 0.1364, 0.6275, 0.6746], ["Al", 0.8193, 0.4977, 0.5712], ["Ca", 0.4719, 0.6392, 0.5877], ["Ca", 0.5738, 0.8913, 0.7098], ["O", 0.5056, 0.4988, 0.5602], ["O", 0.2187, 0.7474, 0.7649], ["O", 0.8261, 0.1661, 0.9678], ["Ca", 0.9948, 0.31, 0.5836], ["O", 0.9636, 0.1262, 0.9208], ["Al", 0.4998, 0.0431, 0.9005], ["O", 0.0006, 0.0258, 0.9691], ["O", 0.7726, 0.6802, 0.731], ["Al", 0.3348, 0.7565, 0.7925], ["O", 0.7411, 0.8802, 0.6167], ["O", 0.1577, 0.4263, 0.6738], ["O", 0.1109, 0.3674, 0.7765], ["O", 0.5655, 0.4464, 0.6919], ["O", 0.1028, 0.8779, 0.8259], ["O", 0.1716, 0.3212, 0.5608], ["Ca", 0.3836, 0.2528, 0.865], ["Ca", 0.9131, 0.9073, 0.7016], ["O", 0.524, 0.5102, 0.9676], ["Ca", 0.0591, 0.0413, 0.8407], ["O", 0.0054, 0.4985, 0.9694], ["O", 0.0348, 0.8949, 0.6144], ["O", 0.4946, 0.0029, 0.5596], ["Al", 0.6323, 0.6117, 0.7086], ["Al", 0.1694, 0.9149, 0.8936], ["O", 0.1659, 0.7755, 0.875], ["O", 0.5342, 0.9055, 0.9071], ["O", 0.814, 0.1543, 0.5606], ["O", 0.4143, 0.949, 0.7248], ["Al", 0.8598, 0.4708, 0.6297], ["Al", 0.6752, 0.6715, 0.9554], ["Ca", 0.9293, 0.1483, 0.7598], ["O", 0.3264, 0.9927, 0.9146], ["Ca", 0.1726, 0.9156, 0.7865], ["Al", 0.1462, 0.0634, 0.7452], ["O", 0.5201, 0.0099, 0.9677], ["Ca", 0.8478, 0.8156, 0.5862], ["O", 0.0573, 0.1313, 0.7253], ["Al", 0.3697, 0.8039, 0.6385], ["Al", 0.9773, 0.1584, 0.9525], ["O", 0.1067, 0.8872, 0.7349], ["Ca", 0.2496, 0.2706, 0.7883], ["Ca", 0.6718, 0.3139, 0.6905], ["O", 0.4083, 0.9449, 0.7985], ["O", 0.7953, 0.0394, 0.6843], ["Ca", 0.6545, 0.991, 0.5886], ["O", 0.3747, 0.1038, 0.6014], ["O", 0.5266, 0.9663, 0.6301], ["O", 0.3192, 0.6605, 0.5607], ["O", 0.1349, 0.3303, 0.9666], ["O", 0.6703, 0.3428, 0.559], ["O", 0.9918, 0.9913, 0.5595], ["O", 0.2414, 0.6737, 0.8207], ["Ca", 0.1754, 0.0097, 0.9451], ["O", 0.9801, 0.4992, 0.5605], ["O", 0.8587, 0.3781, 0.7143], ["Ca", 0.6498, 0.8798, 0.6542], ["O", 0.028, 0.8538, 0.9162], ["Ca", 0.9564, 0.0281, 0.6381], ["O", 0.2323, 0.8428, 0.6461], ["O", 0.947, 0.4369, 0.8512], ["O", 0.489, 0.6355, 0.7228], ["O", 0.6307, 0.1941, 0.9213], ["Ca", 0.5115, 0.354, 0.5896], ["Ca", 0.3911, 0.5371, 0.6815], ["O", 0.6766, 0.7241, 0.6809], ["O", 0.7732, 0.5071, 0.6032], ["Ca", 0.4491, 0.1122, 0.6391], ["Ca", 0.9731, 0.2559, 0.6976], ["O", 0.4267, 0.6759, 0.7786], ["O", 0.32, 0.1393, 0.7605], ["O", 0.5757, 0.4121, 0.8893], ["O", 0.6995, 0.3438, 0.6476], ["O", 0.3188, 0.6421, 0.9694], ["Ca", 0.113, 0.4372, 0.8215], ["Al", 0.0572, 0.8237, 0.6433], ["Ca", 0.2563, 0.5584, 0.7484], ["Ca", 0.5271, 0.3426, 0.937], ["Ca", 0.7341, 0.3169, 0.8792], ["Ca", 0.2083, 0.4314, 0.6307], ["O", 0.9352, 0.6311, 0.6496], ["O", 0.3426, 0.1686, 0.5572], ["Ca", 0.6338, 0.7564, 0.7596], ["Ca", 0.9726, 0.6473, 0.9385], ["Al", 0.6663, 0.164, 0.953], ["O", 0.6569, 0.8229, 0.5613], ["Al", 0.1586, 0.5052, 0.955], ["O", 0.6711, 0.3177, 0.9682], ["O", 0.0736, 0.2169, 0.6145], ["O", 0.1534, 0.6609, 0.7165], ["O", 0.1661, 0.579, 0.9257], ["O", 0.0513, 0.0459, 0.7757]]}, "definitions": "The barrier for holes is the channel's valence edge less the insulator's, and that for electrons is the insulator's conduction edge less the channel's. By our own rule, the glass's valence edge passes over one filled level for every 20 anions, which in oxides usually puts it 0.2 to 0.7 eV under the highest, and with nitrogen can put it further. Its conduction edge passes over up to as many empty levels that are spread over fewer than ten atoms.", "run_times": ["r²SCAN and HSE06 on the channel's crystal (8 atoms): 8 s on 16 vCPUs (Intel Xeon).", "melt, quench and vibrations of the glass with PET-MAD, 6 runs (116 atoms): 1,738 to 2,181 s each on 4 vCPUs (AMD EPYC, Intel Xeon).", "r²SCAN relaxation of the glass in the DFT code, 6 runs (116 atoms): 203 to 557 s each on 16 vCPUs (Intel Xeon).", "levels of the glass in the DFT code, once with HSE06 and twice with dielectric-dependent PBE0, 6 runs (116 atoms): 279 to 440 s each on 16 vCPUs (AMD EPYC, Intel Xeon).", "melt and quench of the insulator on the channel with PET-MAD, 10 runs (294 atoms): 1,070 to 1,887 s each on 16 vCPUs (AMD EPYC, Intel Xeon).", "r²SCAN relaxation of the stack in the DFT code, 10 runs (390 atoms): 226 to 689 s each on 16 vCPUs (AMD EPYC, Intel Xeon)."]}